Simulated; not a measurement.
{"material": "amorphous Ta₆₁Ti₂₆La₁₃ oxide", "nominal_atomic_percent": {"La": 4.01, "O": 69.14, "Ta": 18.83, "Ti": 8.02}, "how_its_cells_were_made": "The learned potential PET-MAD-S 1.6 cooled 6 melts of about 99 atoms (starting temperature 3800 to 4400 K) at 85 to 97 K/ps, with its pressure corrected to DFT's, to 45% of their starting temperature, and then to 300 K in a few ps. VASP, in r²SCAN+rVV10 without spin, then relaxed each glass's atoms and volume at 0 K. Springs kept the hot anions from pairing. So fast a quench leaves more disorder than a real glass has, and the composition may really crystallise or unmix.", "cell": "Number 2 of 6. One cell's values scatter about the glass's.", "atoms_in_the_cell": {"La": 4, "O": 72, "Ta": 20, "Ti": 8}, "structure": {"method": "A learned potential's quench, last relaxed in r²SCAN+rVV10 by our DFT code.", "cubic_cell_side_angstrom": 11.064, "positions_angstrom": {"La": [[7.54, 10.3, 6.87], [4.93, 8.38, 10.64], [0.09, 10.52, 8.49], [10.02, 3.87, 7.59]], "O": [[4.29, 1.3, 8.89], [0.33, 2.56, 8.85], [4.19, 6.81, 3.22], [5.25, 9.42, 8.23], [3.05, 0.71, 1.29], [5.37, 1.96, 1.36], [6.25, 8.4, 6.05], [0.38, 10.53, 5.93], [0.16, 2.72, 5.72], [9.07, 3.39, 0.52], [8.86, 10.51, 4.72], [6.27, 10.98, 3.22], [9.62, 0.77, 7.17], [8.83, 9.03, 1.89], [2.44, 9.39, 8.84], [3.96, 10.58, 10.46], [5.83, 2.81, 10.1], [8.81, 5.78, 1.67], [7.04, 7.44, 8.58], [5.33, 5.3, 8.34], [4.01, 7.34, 8.55], [6.44, 7.34, 1.13], [4.24, 4.24, 2.31], [8.6, 2.02, 4.97], [0.07, 8.0, 5.12], [11.03, 5.35, 5.73], [10.33, 4.05, 3.44], [6.37, 4.76, 0.64], [7.97, 4.47, 5.27], [7.01, 0.5, 8.76], [1.02, 10.52, 1.84], [0.14, 7.9, 8.33], [9.04, 0.73, 2.26], [1.67, 5.6, 3.32], [2.12, 0.72, 7.69], [2.32, 5.99, 7.08], [5.4, 3.35, 6.93], [7.99, 4.61, 9.37], [8.98, 8.37, 6.65], [2.9, 3.59, 8.05], [9.87, 0.43, 10.48], [0.2, 0.83, 3.8], [7.12, 8.54, 3.64], [0.5, 1.95, 1.42], [6.62, 6.08, 3.34], [4.92, 6.36, 5.96], [8.83, 9.56, 8.94], [7.72, 1.39, 0.2], [4.62, 9.15, 4.17], [2.97, 8.68, 0.98], [1.91, 2.88, 3.44], [1.93, 8.33, 3.38], [6.21, 0.95, 5.5], [9.32, 6.12, 7.46], [7.73, 2.92, 7.44], [4.2, 10.87, 6.3], [2.56, 10.74, 4.16], [10.68, 5.1, 10.11], [0.52, 9.09, 10.67], [5.58, 3.43, 4.46], [9.01, 6.65, 4.03], [9.3, 7.14, 10.32], [3.01, 4.17, 5.3], [6.75, 9.83, 0.03], [2.5, 8.6, 6.39], [7.55, 3.38, 2.68], [3.84, 6.36, 0.8], [2.96, 2.72, 10.61], [3.93, 1.49, 3.61], [1.85, 6.71, 9.83], [1.53, 0.55, 10.14], [0.76, 6.89, 1.16]], "Ta": [[6.88, 2.96, 0.94], [0.92, 4.32, 4.44], [1.82, 1.01, 2.83], [5.55, 7.48, 4.45], [8.04, 10.39, 3.09], [1.97, 10.21, 0.28], [2.4, 7.08, 2.12], [4.24, 1.49, 10.9], [6.9, 2.73, 5.63], [9.88, 1.66, 0.84], [4.69, 11.02, 4.49], [7.92, 10.84, 10.14], [8.6, 4.74, 3.54], [6.42, 3.79, 8.62], [10.25, 1.09, 5.4], [3.78, 4.76, 7.0], [2.06, 7.54, 8.16], [7.93, 7.41, 2.23], [1.49, 9.27, 5.04], [3.76, 10.72, 8.17]], "Ti": [[0.24, 7.25, 10.51], [2.01, 2.12, 8.96], [5.54, 7.52, 7.56], [9.82, 6.99, 5.73], [9.12, 5.2, 10.78], [5.2, 5.72, 1.79], [8.89, 7.61, 8.45], [3.9, 3.35, 3.79]]}}, "density": {"method": "The volume that VASP's r²SCAN+rVV10 gave after the learned potential's quench.", "known_error": "It was 4% from the measured density (root mean square) in 45 oxide glasses and dense films.", "g_per_cm3": 7.0}, "thermal_conductivity": {"method": "Calculated by the harmonic theory of Allen and Feldman, in r²SCAN+rVV10 without spin, by our plane-wave PAW DFT code. That relaxed the cell's atoms again at its volume, to 0.003 eV/Å, and found its force constants by perturbation theory, at 500 eV and Γ. They were interpolated to 4×4×4 wavevectors, with the long-ranged forces of the Born charges. A mode's diffusivity sums its couplings to the others by the heat flux, and we gave that sum's delta function a Gaussian's standard deviation of 1.1 meV, which is four spacings of the lower half of the modes. The modes have Bose–Einstein statistics, and the structure is frozen at every temperature. Anharmonicity, the long free paths of sound waves, any electrons' heat and a film's interfaces are left out.", "known_error": "It usually reads low, and it failed its check on films. For about 55 bulk oxide glasses at room temperature, it gave a median 0.8 of the measured value, and 0.65 to 1.1 for eight in ten. About a quarter of those were measured as diffusivities, which we multiplied by our own heat capacities. For 19 oxide and nitride films the median was 0.8 too, but that range was 0.5 to 1.6, and it predicted the changes between one laboratory's films no better than assuming none. In–Zn and In–Ga–Zn oxides read 0.45 to 0.75, and no oxide of Hf or Zr could be checked. Other temperatures are nearly unchecked, and the cold values can be much lower still, as Si₃N₄'s was at 100 K.", "at_300_k_w_per_m_k": 0.782, "along_x_y_and_z_at_300_k_w_per_m_k": [0.756, 0.835, 0.757], "by_temperature_w_per_m_k": {"100 K": 0.391, "150 K": 0.538, "200 K": 0.646, "250 K": 0.725, "300 K": 0.782, "400 K": 0.857, "500 K": 0.9, "600 K": 0.926}}, "dielectric_response": {"method": "Perturbation theory in r²SCAN+rVV10 by our DFT code, on a shifted 2×2×2 mesh, with the ions' part from the harmonic modes at Γ. One soft mode can dominate that part in a cell.", "known_error": "These weren't themselves checked against measurements. In 356 oxide cells both constants were a median 2% above those of a method in VASP, whose static constant erred by about 25% against measured oxides. That one was 1.6 to 1.8 times too high for five of nine films with much La or Zr, and only 0.4 to 0.6 of the four highest measured constants, those of Nb₂O₅, SrTa₂O₆, LaLuO₃ and a bismuth borate.", "electronic_dielectric_constant": 4.66, "static_dielectric_constant": 28.7, "mean_born_charges_e": {"La": 4.39, "O": -2.54, "Ta": 6.22, "Ti": 5.12}}, "run_times": ["r²SCAN+rVV10 relaxation, perturbation theory with a field and Allen–Feldman sums in our DFT code (104 atoms): 630 s on 16 vCPUs (AMD EPYC)."]}